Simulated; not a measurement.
{"material": "amorphous La₇₈Ta₁₄Zr₈ oxide", "nominal_atomic_percent": {"La": 29.1, "O": 62.69, "Ta": 5.22, "Zr": 2.99}, "how_its_cells_were_made": "The learned potential PET-MAD-S 1.6 cooled 6 melts of about 99 atoms (starting temperature 3600 to 4400 K) at 84 to 250 K/ps, with its pressure corrected to DFT's, to 45% of their starting temperature, and then to 300 K in a few ps. VASP, in r²SCAN+rVV10 without spin, then relaxed each glass's atoms and volume at 0 K. Springs kept the hot anions from pairing. So fast a quench leaves more disorder than a real glass has, and the composition may really crystallise or unmix.", "cell": "Number 4 of 6. One cell's values scatter about the glass's.", "atoms_in_the_cell": {"La": 29, "O": 62, "Ta": 5, "Zr": 3}, "structure": {"method": "A learned potential's quench, last relaxed in r²SCAN+rVV10 by our DFT code.", "cubic_cell_side_angstrom": 11.793, "positions_angstrom": {"La": [[5.95, 3.42, 7.62], [1.31, 7.43, 7.77], [6.96, 1.2, 1.74], [5.85, 7.5, 8.18], [0.31, 5.48, 11.4], [3.5, 5.46, 5.36], [7.02, 5.03, 11.57], [11.45, 5.65, 5.23], [3.79, 1.44, 5.28], [11.11, 11.62, 1.59], [4.09, 2.99, 11.26], [9.33, 11.65, 10.05], [7.9, 8.59, 10.98], [9.41, 2.31, 7.35], [9.6, 7.71, 2.58], [9.56, 8.84, 7.39], [1.22, 0.21, 10.66], [5.42, 7.49, 2.05], [0.58, 9.52, 4.47], [3.56, 9.52, 5.98], [1.33, 3.18, 8.07], [6.84, 11.18, 7.53], [3.6, 11.38, 2.18], [7.38, 5.76, 5.23], [9.27, 5.74, 8.7], [9.5, 3.4, 2.79], [1.53, 3.01, 2.04], [9.15, 11.76, 4.5], [3.31, 8.53, 10.74]], "O": [[0.17, 1.31, 3.24], [8.15, 4.32, 7.17], [9.68, 11.59, 7.64], [1.74, 2.3, 5.75], [11.33, 3.44, 6.51], [1.86, 0.79, 1.08], [9.95, 9.93, 11.79], [11.76, 1.31, 8.61], [5.48, 3.73, 1.15], [10.44, 10.1, 3.28], [11.33, 3.93, 9.79], [6.98, 11.2, 3.51], [7.25, 1.5, 6.91], [8.13, 9.8, 8.95], [11.08, 7.48, 0.59], [9.22, 0.9, 2.33], [7.48, 7.89, 3.76], [2.07, 11.43, 7.92], [4.94, 0.78, 0.34], [8.44, 2.93, 0.54], [3.48, 8.19, 8.31], [7.21, 3.11, 3.27], [11.44, 7.54, 3.91], [2.67, 1.75, 9.75], [5.36, 5.73, 6.76], [1.02, 9.84, 0.06], [5.43, 5.7, 3.65], [4.66, 9.9, 0.65], [4.78, 9.17, 3.74], [7.33, 6.64, 9.81], [5.66, 9.36, 10.03], [8.21, 10.07, 5.78], [4.46, 7.0, 0.08], [10.79, 1.22, 11.43], [0.12, 9.44, 6.73], [7.53, 7.12, 1.01], [11.55, 0.28, 5.66], [9.79, 2.2, 4.88], [4.52, 11.57, 6.91], [3.14, 4.03, 3.42], [5.51, 0.47, 9.36], [5.62, 3.98, 9.93], [1.03, 7.56, 10.22], [7.97, 7.18, 6.99], [3.81, 2.21, 7.62], [9.34, 4.95, 10.98], [11.14, 3.67, 0.9], [2.13, 4.18, 0.08], [8.95, 2.22, 9.7], [5.78, 9.19, 6.39], [10.05, 7.92, 9.79], [7.25, 11.2, 11.48], [10.85, 6.69, 7.23], [11.45, 10.33, 9.5], [9.39, 5.58, 3.88], [2.62, 11.02, 4.32], [4.64, 1.55, 3.04], [1.83, 5.26, 7.05], [2.21, 7.67, 5.48], [3.46, 11.02, 10.17], [5.05, 3.41, 5.31], [0.07, 3.79, 3.83]], "Ta": [[5.41, 11.04, 11.01], [9.96, 3.06, 11.12], [0.0, 2.16, 4.97], [3.69, 0.49, 8.55], [11.38, 8.8, 11.0]], "Zr": [[5.22, 3.67, 3.18], [11.77, 11.39, 7.58], [6.65, 9.49, 4.52]]}}, "density": {"method": "The volume that VASP's r²SCAN+rVV10 gave after the learned potential's quench.", "known_error": "It was 4% from the measured density (root mean square) in 45 oxide glasses and dense films.", "g_per_cm3": 6.28}, "thermal_conductivity": {"method": "Calculated by the harmonic theory of Allen and Feldman, in r²SCAN+rVV10 without spin, by our plane-wave PAW DFT code. That relaxed the cell's atoms again at its volume, to 0.003 eV/Å, and found its force constants by perturbation theory, at 500 eV and Γ. They were interpolated to 4×4×4 wavevectors, with the long-ranged forces of the Born charges. A mode's diffusivity sums its couplings to the others by the heat flux, and we gave that sum's delta function a Gaussian's standard deviation of 0.87 meV, which is four spacings of the lower half of the modes. The modes have Bose–Einstein statistics, and the structure is frozen at every temperature. Anharmonicity, the long free paths of sound waves, any electrons' heat and a film's interfaces are left out.", "known_error": "It usually reads low, and it failed its check on films. For about 55 bulk oxide glasses at room temperature, it gave a median 0.8 of the measured value, and 0.65 to 1.1 for eight in ten. About a quarter of those were measured as diffusivities, which we multiplied by our own heat capacities. For 19 oxide and nitride films the median was 0.8 too, but that range was 0.5 to 1.6, and it predicted the changes between one laboratory's films no better than assuming none. In–Zn and In–Ga–Zn oxides read 0.45 to 0.75, and no oxide of Hf or Zr could be checked. Other temperatures are nearly unchecked, and the cold values can be much lower still, as Si₃N₄'s was at 100 K.", "at_300_k_w_per_m_k": 0.687, "along_x_y_and_z_at_300_k_w_per_m_k": [0.702, 0.672, 0.686], "by_temperature_w_per_m_k": {"100 K": 0.39, "150 K": 0.513, "200 K": 0.596, "250 K": 0.65, "300 K": 0.687, "400 K": 0.73, "500 K": 0.752, "600 K": 0.765}}, "dielectric_response": {"method": "Perturbation theory in r²SCAN+rVV10 by our DFT code, on a shifted 2×2×2 mesh, with the ions' part from the harmonic modes at Γ. One soft mode can dominate that part in a cell.", "known_error": "These weren't themselves checked against measurements. In 356 oxide cells both constants were a median 2% above those of a method in VASP, whose static constant erred by about 25% against measured oxides. That one was 1.6 to 1.8 times too high for five of nine films with much La or Zr, and only 0.4 to 0.6 of the four highest measured constants, those of Nb₂O₅, SrTa₂O₆, LaLuO₃ and a bismuth borate.", "electronic_dielectric_constant": 4.17, "static_dielectric_constant": 24.5, "mean_born_charges_e": {"La": 4.1, "O": -2.63, "Ta": 5.85, "Zr": 4.93}}, "notes_on_the_results": {"remarks": ["2 of the 6 melts showed Bragg peaks at first, and ended amorphous only when cooled again, faster."]}, "run_times": ["r²SCAN+rVV10 relaxation, perturbation theory with a field and Allen–Feldman sums in our DFT code (99 atoms): 747 s on 16 vCPUs (AMD EPYC)."]}